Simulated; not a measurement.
{"formula": "V2Se3", "space_group": "P-1", "property": "relaxed structure and formation energy", "method": {"name": "r²SCAN", "program": "dft", "known_error": "On magnetic metals in our tests, it missed measured formation enthalpies by 0.08 eV per atom and volumes by 2% on average. Its competing phases and elements may have used any of our builds. Put on one zero, their energies agreed within 0.13 meV per atom in nine of ten, but about one magnetic run in fifty ended in another state."}, "notes": ["A learned potential took the relaxation's first steps, and DFT finished it. No distortion of lower symmetry was looked for, except any that an order of spins or orbitals brings, so the crystal may be unstable against one.", "The hull is built from a list of measured and predicted phases of these elements, in the same method. Most of those were relaxed by a learned potential and then loosely by DFT, which in a few left the potential's cell as it was.", "In our tests the cohesive energies of 22 transition metals missed by 0.4 eV per atom on average, and a compound carries its elements' errors in proportion.", "The states at the Fermi level are averaged over about 0.1 eV.", "A label such as V1 counts that element's sites, in the structure's order.", "The formation energy is relative to bcc V and trigonal Se.", "Without a U, r²SCAN can turn an insulating sulfide or selenide with moments into a metal, as r²SCAN did GaV₄S₈ in our tests, though most such metals had no gap in HSE06 either.", "r²SCAN can give a metal moments that are too large, or that the real one lacks, and can choose the wrong order.", "r²SCAN's large moments on V made several metals' volumes over 5% too large in our tests."], "structure": {"cell": {"a": 6.283, "b": 6.447, "c": 6.931, "alpha": 63.54, "beta": 62.33, "gamma": 58.34}, "sites": [["V", "1a", 0, 0, 0], ["V", "1h", 0.5, 0.5, 0.5], ["V", "2i", 0.1407, 0.2038, 0.4803], ["Se", "2i", 0.086, 0.4035, 0.7623], ["Se", "2i", 0.2465, 0.9119, 0.2572], ["Se", "2i", 0.4112, 0.7722, 0.7275]], "relaxed_in": "r²SCAN", "before_relaxation": {"source": "a calculated one from the Alexandria database", "space_group": "P-1", "cell": {"a": 6.102, "b": 6.161, "c": 6.849, "alpha": 64.28, "beta": 64.43, "gamma": 60.35}, "sites": [["V", "1a", 0, 0, 0], ["V", "1h", 0.5, 0.5, 0.5], ["V", "2i", 0.1553, 0.204, 0.5001], ["Se", "2i", 0.0805, 0.4212, 0.7678], ["Se", "2i", 0.2445, 0.9202, 0.26], ["Se", "2i", 0.4167, 0.7558, 0.7485]]}}, "values": {"formation_energy_eV_per_atom": -0.982, "energy_above_hull_meV_per_atom": 22, "cohesive_energy_eV_per_atom": 4.37, "band_gap_eV": 0.0, "states_at_fermi_level_per_eV_per_atom": 0.25, "unenhanced_sommerfeld_coefficient_mJ_per_K2_per_mol_of_atoms": 0.59, "density_g_per_cm3": 5.52, "volume_Å3_per_atom": 20.39, "magnetic_order": "ferromagnetic", "kind_of_order_is_decided_in_this_method": true, "net_moment_μB_per_formula_unit": 4.0, "dimensions_of_bonding": 3, "is_polar": false, "nearest_neighbours_Å": {"V–Se": 2.43}, "neighbours": {"V1": "6 Se (2 at 2.52, 2 at 2.57 and 2 at 2.58 Å) and 2 V at 3.09 Å [VSe₆ octahedron, angles 86 to 94°]", "V2": "6 Se (4 at 2.55 and 2 at 2.60 Å) [VSe₆ octahedron, angles 86 to 94°]", "V3": "6 Se at 2.43 to 2.66 Å and 3 V (1 at 3.09, 1 at 3.34 and 1 at 3.39 Å) [VSe₆ octahedron, angles 82 to 98°]", "Se1": "4 V (1 at 2.43, 1 at 2.57 and 2 at 2.60 Å)", "Se2": "4 V at 2.52 to 2.59 Å", "Se3": "4 V (1 at 2.52, 2 at 2.55 and 1 at 2.66 Å)"}, "lowest_mixture_of_other_formulas": [{"formula": "V5Se8", "space_group": "C2/m", "share_of_atoms": 0.65, "formation_energy_eV_per_atom": -0.98, "structure_is_from": "the Materials Project"}, {"formula": "V3Se4", "space_group": "C2/m", "share_of_atoms": 0.35, "formation_energy_eV_per_atom": -1.047, "structure_is_from": "the Materials Project"}], "energy_above_that_mixture_meV_per_atom": 22}, "notes_on_the_results": {"notes": ["Through its 6 Se, V1 shares faces with 2 V, and corners with 12 V (V–Se–V 127 to 135°). Through its 6 Se, V2 shares edges with 6 V, and corners with 6 V (V–Se–V 131 to 135°). Through its 6 Se, V3 shares a face with 1 V, edges with 6 V, and corners with 3 V (V–Se–V 127 to 133°).", "Another structure of this formula, one built by analogy in space group P-1 too but with its atoms arranged differently, lies 18 meV per atom below the crystal. That structure has a formation energy of −0.999 eV per atom and 20.3 Å³ per atom, and is listed with 20 atoms in its primitive cell. On its own mesh of k-points, that structure's gap is 0.1 eV in r²SCAN (a full calculation may find another magnetic order, and a gap that differs by about 1 eV).", "It has no gap, as the valence and conduction bands overlap, by at least 0.21 eV."]}, "run_times": {"relaxation_and_ground_state": ["The learned potential PET-OMat, first guess at the structure, which DFT may not use (10 atoms): 9 s on 4 vCPUs (AMD EPYC).", "r²SCAN single point (10 atoms, 60 k-points, spin-polarised): 21 s on 4 vCPUs (AMD EPYC).", "r²SCAN single point, 25 runs: from 8 s (10 atoms, 240 k-points, light settings) to 2.2 min (40 atoms, 112 k-points, spin-polarised) on 16 vCPUs, summing to 15 min.", "r²SCAN relaxation, 6 runs (spin-polarised): from 25 s (10 atoms, 210 k-points, 2 steps) to 4.1 min (40 atoms, 48 k-points, 8 steps) on 16 vCPUs (AMD EPYC), summing to 9.0 min.", "r²SCAN single point (20 atoms, 24 k-points, spin-polarised): 14 s on 16 vCPUs (AMD EPYC).", "r²SCAN relaxation (20 atoms, 96 k-points, spin-polarised, 9 steps): 2.0 min on 16 vCPUs (AMD EPYC).", "r²SCAN single point with band energies, 5 runs (10 atoms, 448 k-points, spin-polarised): from 36 s (bands at 45 k-points) to 83 s (bands at 584 k-points) on 16 vCPUs (AMD EPYC), summing to 4.5 min.", "Together these used 8.3 vCPU-hours."]}}